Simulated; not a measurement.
{"formula": "Y4CSeS2", "space_group": "P2/m", "property": "relaxed structure and formation energy", "method": {"name": "r²SCAN", "program": "dft", "known_error": "On compounds other than oxides and halides in our tests, it missed measured formation enthalpies by 0.06 eV per atom and volumes by 1.6% on average. Its competing phases and elements may have used any of our builds. Put on one zero, their energies agreed within 0.13 meV per atom in nine of ten, but about one magnetic run in fifty ended in another state."}, "notes": ["A learned potential took the relaxation's first steps, and DFT finished it. No distortion of lower symmetry was looked for, except any that an order of spins or orbitals brings, so the crystal may be unstable against one.", "The hull is built from a list of measured and predicted phases of these elements, in the same method. Most of those were relaxed by a learned potential and then loosely by DFT, which in a few left the potential's cell as it was.", "In our tests the cohesive energies of 22 transition metals missed by 0.4 eV per atom on average, and a compound carries its elements' errors in proportion.", "The states at the Fermi level are averaged over about 0.1 eV.", "A label such as Y1 counts that element's sites, in the structure's order.", "The formation energy is relative to hcp Y (ferromagnetic in r²SCAN, unlike the real metal; the moments lower that metal by about 40 meV per Y atom), graphite, trigonal Se and orthorhombic S₈.", "Our list of phases has no other structure of this formula, so none was compared."], "values": {"formation_energy_eV_per_atom": -1.848, "energy_above_hull_meV_per_atom": 40, "cohesive_energy_eV_per_atom": 5.91, "band_gap_eV": 0.0, "states_at_fermi_level_per_eV_per_atom": 0.29, "unenhanced_sommerfeld_coefficient_mJ_per_K2_per_mol_of_atoms": 0.67, "density_g_per_cm3": 5.08, "volume_Å3_per_atom": 20.87, "magnetic_order": "none", "dimensions_of_bonding": 3, "is_polar": false, "nearest_neighbours_Å": {"Y–C": 2.52, "Y–S": 2.71, "Y–Se": 2.81}, "neighbours": {"Y1": "1 C at 2.52 Å, 3 S (2 at 2.71 and 1 at 3.00 Å), 2 Se at 2.82 Å and 4 Y (2 at 3.57 and 2 at 3.64 Å) [YCS₃Se₂ octahedron, uneven bonds, angles 83 to 95°]", "Y2": "2 C at 2.58 Å, 3 S (1 at 2.73 and 2 at 2.94 Å), 1 Se at 2.81 Å and 5 Y (1 at 3.44, 2 at 3.57 and 2 at 3.64 Å) [YC₂S₃Se octahedron, angles 82 to 96°]", "C": "6 Y (2 at 2.52 and 4 at 2.58 Å)", "Se": "6 Y (2 at 2.81 and 4 at 2.82 Å)", "S1": "6 Y (4 at 2.71 and 2 at 2.73 Å)", "S2": "6 Y (4 at 2.94 and 2 at 3.00 Å)"}, "lowest_mixture_of_other_formulas": [{"formula": "Y3CS2", "space_group": "C2/m", "share_of_atoms": 0.5, "formation_energy_eV_per_atom": -1.829, "structure_is_by_analogy": true}, {"formula": "Y6CSe3S2", "space_group": "C2/m", "share_of_atoms": 0.5, "formation_energy_eV_per_atom": -1.947, "structure_is_from": "Alexandria"}], "energy_above_that_mixture_meV_per_atom": 40}, "structure": {"cell": {"a": 6.713, "b": 3.838, "c": 6.851, "beta": 108.92}, "sites": [["Y", "2m", 0.2381, 0, 0.7806], ["Y", "2n", 0.2215, 0.5, 0.2152], ["C", "1a", 0, 0, 0], ["Se", "1f", 0, 0.5, 0.5], ["S", "1e", 0.5, 0.5, 0], ["S", "1g", 0.5, 0, 0.5]], "relaxed_in": "r²SCAN", "before_relaxation": {"source": "a calculated one from the Alexandria database", "space_group": "P2/m", "cell": {"a": 6.72, "b": 3.847, "c": 6.885, "beta": 108.98}, "sites": [["Y", "2m", 0.238, 0, 0.7814], ["Y", "2n", 0.2223, 0.5, 0.2151], ["C", "1a", 0, 0, 0], ["Se", "1f", 0, 0.5, 0.5], ["S", "1e", 0.5, 0.5, 0], ["S", "1g", 0.5, 0, 0.5]]}}, "notes_on_the_results": {"notes": ["Through its 1 C, 2 Se and 3 S, Y1 shares edges with 12 Y, and corners with 6 Y (Y–C/S/Se–Y 180°). Through its 2 C, 1 Se and 3 S, Y2 shares edges with 12 Y, and corners with 6 Y (Y–C/S/Se–Y 180°).", "No lower state came from starting with parallel spins. The first, coarse run had moments, which died in the relaxation."]}, "run_times": {"relaxation_and_ground_state": ["The learned potential PET-MAD, first guess at the structure, which DFT may not use (8 atoms): 13 s on 4 vCPUs (AMD EPYC).", "r²SCAN single point, 4 runs (8 atoms): from 9 s (200 k-points, light settings) to 19 s (200 k-points, spin-polarised, light settings) on 4 vCPUs (AMD EPYC), summing to 57 s.", "r²SCAN single point (8 atoms, 560 k-points): 10 s on 16 vCPUs (AMD EPYC).", "r²SCAN relaxation (8 atoms, 240 k-points, spin-polarised, 5 steps): 16 s on 16 vCPUs (AMD EPYC).", "r²SCAN single point with band energies (8 atoms, 250 k-points, bands at 374 k-points): 10 s on 16 vCPUs (AMD EPYC).", "Together these used 14 vCPU-minutes."]}}